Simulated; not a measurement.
{"formula": "BaCaMg", "space_group": "Imma", "property": "plasma frequency and Fermi velocity", "method": {"name": "r²SCAN", "program": "The DFT code and BoltzTraP2 26.3.1", "known_error": "In our tests on 28 metals, its plasma frequencies missed the measured ones by 13% in the median and were mostly too high, most of all in the magnets Fe and FeSn, at 1.7 and 2.6 times the measured."}, "notes": ["BoltzTraP2 interpolated the bands from 2471 irreducible k-points. The sums over the Fermi surface are at 300 K, without spin–orbit coupling. The plasma frequency is Drude's, unscreened. All electrons are taken to have one mean free path λ, which isn't calculated. Correlations that make electrons heavier are left out.", "These are the figures of the magnetic order that is given, and can change much with that order."], "caution": "The crystal's structure or ground state is in some doubt; see the notes after the results.", "structure": {"cell": {"a": 7.209, "b": 7.432, "c": 9.622}, "sites": [["Ba", "4e", 0, 0.25, 0.6128], ["Ca", "4a", 0, 0, 0], ["Mg", "4c", 0.25, 0.25, 0.25]], "relaxed_in": "r²SCAN", "starting_structure": "a calculated one from the Alexandria database"}, "values": {"plasma_frequency_eV": 2.55, "rms_fermi_velocity_1e5_m_per_s": 3.26, "resistivity_times_mean_free_path_1e-16_ohm_m2": 26.9, "lowest_plasma_frequency_eV": 2.13, "highest_plasma_frequency_eV": 3.0, "resistivity_times_mean_free_path_along_best_axis_1e-16_ohm_m2": 21.6, "resistivity_times_mean_free_path_along_worst_axis_1e-16_ohm_m2": 34.2}, "ground_state": {"method": "r²SCAN", "program": "dft", "energy_above_hull_meV_per_atom": 52, "magnetic_order": "ferrimagnetic", "kind_of_order_is_decided_in_this_method": false}, "notes_on_the_results": {"notes": ["The plasma frequency is 3.00 eV along a, 2.43 along b and 2.13 along c, with a root mean square of 2.55.", "The resistivity times λ is 21.6 × 10⁻¹⁶ Ω m² along a, 27.7 along b and 34.2 along c, with a harmonic mean of 26.9.", "The mean plasma frequency is 1.77 eV for the spin of the positive moments and 1.83 eV for the spin of the negative moments, which add in squares. In these sums the two spins have 0.56 and 0.45 states per eV and atom, with root-mean-square velocities of 3.04 and 3.50 × 10⁵ m/s. With one relaxation time, the current's spin polarisation is 3%, in favour of the spin of the negative moments.", "The remaining notes are on the crystal's structure and ground state.", "Another structure of this formula, one from Alexandria in space group I4mm, lies 10 meV per atom below the crystal.", "The magnetic order is undecided, since a rougher run with opposed spins, which are slight within the atomic spheres, ended near or below parallel spins and wasn't followed up. DFT often gives a metal weak moments that the real one lacks, so this one's may not be real."]}, "run_times": {"this_property": ["r²SCAN single point with band energies, 10 runs (6 atoms, 7×7×7 k-mesh, spin-polarised): from 18 s (bands at 171 k-points) to 83 s (bands at 1,235 k-points) on 16 vCPUs, summing to 7.0 min.", "BoltzTraP2, band interpolation and Boltzmann transport, 5 runs (6 atoms): from 3 s (14 bands, 58 irreducible k-points) to 32 s (15 bands, 2,471 irreducible k-points) on 4 vCPUs (Intel Xeon), summing to 52 s.", "Together these used 1.9 vCPU-hours."]}}